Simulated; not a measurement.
{"formula": "Sr2ScO3Br", "space_group": "P4/nmm", "property": "relaxed structure and formation energy", "method": {"name": "r²SCAN+rVV10", "program": "dft", "known_error": "On layered crystals in our tests, it missed measured formation enthalpies by 0.08 eV per atom and volumes by 1.9% on average. Its competing phases and elements may have used any of our builds. Put on one zero, their energies agreed within 0.13 meV per atom in nine of ten, but about one magnetic run in fifty ended in another state."}, "notes": ["The hull is built from a list of measured and predicted phases of these elements, in the same method. Most of those were relaxed by a learned potential and then loosely by DFT, which in a few left the potential's cell as it was.", "In our tests the cohesive energies of 22 transition metals missed by 0.4 eV per atom on average, and a compound carries its elements' errors in proportion.", "A label such as Sr1 counts that element's sites, in the structure's order.", "Our list of phases has no other structure of this formula, so none was compared.", "The gap in r²SCAN+rVV10 is typically 20 to 30% too narrow, by our tests."], "values": {"formation_energy_eV_per_atom": -3.282, "energy_above_hull_meV_per_atom": 0, "cohesive_energy_eV_per_atom": 5.87, "band_gap_eV": 4.59, "gap_is_direct": false, "least_direct_gap_eV": 4.81, "density_g_per_cm3": 4.73, "volume_Å3_per_atom": 17.47, "magnetic_order": "none", "dimensions_of_bonding": 3, "is_polar": false, "nearest_neighbours_Å": {"Sc–O": 1.97, "Sr–O": 2.39, "Sc–Br": 3.16}, "neighbours": {"Sr1": "9 O (1 at 2.39, 4 at 2.84 and 4 at 2.90 Å)", "Sr2": "4 O at 2.57 Å, 5 Br (4 at 3.16 and 1 at 3.64 Å), 4 Sc at 3.44 Å and 1 Sr at 3.53 Å", "Sc": "5 O (1 at 1.97 and 4 at 2.07 Å) and 1 Br at 3.16 Å [ScO₅Br octahedron, uneven bonds, angles 81 to 99°]", "O1": "1 Sc at 1.97 Å and 5 Sr (1 at 2.39 and 4 at 2.90 Å)", "O2": "2 Sc at 2.07 Å (162° apart) and 4 Sr (2 at 2.57 and 2 at 2.84 Å)", "Br": "1 Sc at 3.16 Å and 5 Sr (4 at 3.16 and 1 at 3.64 Å)"}, "shortest_distances_of_other_pairs_Å": {"Sr–Sc": 3.33}, "lowest_mixture_of_other_formulas": [{"formula": "SrSc2O4", "space_group": "Pnma", "share_of_atoms": 0.5, "formation_energy_eV_per_atom": -3.716, "structure_is_from": "the Materials Project"}, {"formula": "Sr4OBr6", "space_group": "P6_3mc", "share_of_atoms": 0.262, "formation_energy_eV_per_atom": -2.597, "structure_is_from": "the Materials Project"}, {"formula": "SrO", "space_group": "Fm-3m", "share_of_atoms": 0.238, "formation_energy_eV_per_atom": -3.043, "structure_is_from": "the Materials Project"}], "energy_above_that_mixture_meV_per_atom": -19}, "structure": {"origin_choice": 2, "cell": {"a": 4.083, "c": 14.676}, "sites": [["Sr", "2c", 0.25, 0.25, 0.0921], ["Sr", "2c", 0.25, 0.25, 0.3323], ["Sc", "2c", 0.25, 0.25, 0.7953], ["O", "2c", 0.25, 0.25, 0.9293], ["O", "4f", 0.75, 0.25, 0.2264], ["Br", "2c", 0.25, 0.25, 0.5802]], "relaxed_in": "r²SCAN+rVV10", "before_relaxation": {"source": "a calculated one, made by putting other elements into a structure from the Materials Project or the Crystallography Open Database and relaxing it with the learned potential PET-OMat", "space_group": "P4/nmm", "origin_choice": 2, "cell": {"a": 4.118, "c": 15.742}, "sites": [["Sr", "2c", 0.25, 0.25, 0.0863], ["Sr", "2c", 0.25, 0.25, 0.3135], ["Sc", "2c", 0.25, 0.25, 0.8068], ["O", "2c", 0.25, 0.25, 0.9331], ["O", "4f", 0.75, 0.25, 0.214], ["Br", "2c", 0.25, 0.25, 0.5992]]}}, "notes_on_the_results": {"notes": ["DFT reaches this structure both by itself and after a learned potential has taken the relaxation's first steps. No distortion of lower symmetry was looked for, except any that an order of spins or orbitals brings, so the crystal may be unstable against one.", "Through its 9 O, Sr1 shares faces with 5 Sr and 4 Sc, edges with 4 Sr, and corners with 8 Sr and 1 Sc. Through its 4 O and 5 Br, Sr2 shares faces with 5 Sr and 4 Sc, edges with 4 Sr, and corners with 8 Sr and 1 Sc. Through its 5 O and 1 Br, Sc shares faces with 8 Sr, and corners with 2 Sr and 4 Sc (Sc–O–Sc 162°).", "The crystal's strongest bonds, judged by their lengths, formed layers before its relaxation, and now form a three-dimensional network. A bond that joins them, Sr–Br, has shortened from 4.50 to 3.64 Å.", "The formation energy is relative to fcc Sr (ferromagnetic in r²SCAN+rVV10, unlike the real metal; the moments lower that metal by about 8 meV per Sr atom), hcp Sc (ferromagnetic in r²SCAN+rVV10, unlike the real metal; the moments lower that metal by about 40 meV per Sc atom), O₂ molecules and solid Br₂.", "The relaxed crystal is itself among the listed phases, one built by analogy with a form of Sr₂ScO₃Cl.", "No moments survive from a start with parallel spins.", "The band gap is indirect, from M to Γ. The least direct gap lies at Γ."]}, "run_times": {"relaxation_and_ground_state": ["The learned potential PET-MAD, first guess at the structure, which DFT may not use (14 atoms): 15 s on 4 vCPUs (AMD EPYC).", "r²SCAN+rVV10 single point, 2 runs (14 atoms, 32 k-points, spin-polarised): 11 to 13 s each on 4 vCPUs (AMD EPYC).", "r²SCAN+rVV10 relaxation, 3 runs (14 atoms, 32 k-points): from 9 s (3 steps) to 16 s (8 steps) on 4 vCPUs, summing to 38 s.", "r²SCAN+rVV10 relaxation (14 atoms, 243 k-points, 2 steps): 8 s on 16 vCPUs (AMD EPYC).", "r²SCAN+rVV10 single point with band energies (14 atoms, 36 k-points, bands at 43 k-points): 10 s on 16 vCPUs (AMD EPYC).", "r²SCAN+rVV10 single point with band energies (14 atoms, 36 k-points, bands at 13 k-points): 10 s on 4 vCPUs (Intel Xeon).", "Together these used 11 vCPU-minutes."]}}